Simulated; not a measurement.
{"formula": "MoP2O7", "space_group": "C2", "property": "orbital make-up of the electronic states", "method": {"name": "r²SCAN+U (U = 2.7 eV on Mo), with Löwdin's projections of the states", "program": "our DFT code", "known_error": "In our tests on eleven compounds of Cr to Ni, VASP's U, which acts on other orbitals than our DFT code's, gave the d states 1 to 9 points more of the valence edge, in one made the lowest empty state another band's, and moved the d states' centre up by up to 0.4 eV and the anion's p down by up to 0.6 in the five where those were compared, while another choice of orbitals often changes a share by 10 to 60% of itself."}, "notes": ["Our DFT code projects the states on free atoms' orbitals, made orthogonal by Löwdin's method, and our own script averages over energy, so counts and shares are approximate.", "A shell's centre is the mean energy of the middle 80% of its filled states, over all its element's atoms, and its marks are the means around their 10% and 90% points. Its count includes its share of the bonds, so a formally empty shell has one too.", "What a shell has below the lowest energy that is counted, as in the 2s bands of N, O and F, is left out, so its count can be short.", "Energies are from the valence-band top, and states are counted down to −12 eV. A shell may have gaps between its marks, so its centre is a mean and needn't be a level. Weight in a distant band can pull a mark far out, and the centre too.", "The U lowers the filled states of the shell that it acts on and raises the empty ones, so these figures depend on its size.", "The shares of the highest filled and the lowest empty state are means over any states that are degenerate with them. Those within 0.3 eV can differ, since a flatter band nearby can outweigh that state.", "The rest of the states lies in shells that aren't named, such as most elements' outer s, or in no orbital, as between the atoms. Most metals' empty p shells aren't projected on, so their neighbours' counts and shares take in part of that weight.", "The remaining notes are on the crystal's structure and ground state.", "The gap in r²SCAN+U may be too narrow, but a U on Mo or W can also open a gap in a crystal that is really a metal.", "r²SCAN+U can choose the wrong magnetic order, or give one to a crystal that really has none."], "caution": "The crystal's structure or ground state is in some doubt; see the notes after the results.", "structure": {"cell": {"a": 6.612, "b": 8.116, "c": 4.6, "beta": 101.83}, "sites": [["Mo", "2a", 0, 0, 0], ["P", "4c", 0.1996, 0.3441, 0.416], ["O", "2b", 0, 0.4267, 0.5], ["O", "4c", 0.1398, 0.1775, 0.2783], ["O", "4c", 0.1414, 0.8256, 0.2976], ["O", "4c", 0.2407, 0.9642, 0.8078]], "relaxed_in": "r²SCAN+U (U = 2.7 eV on Mo)", "starting_structure": "a calculated one from the Materials Project"}, "values": {"filled_shells": {"Mo 4d": {"electrons_per_atom": 3.7, "centre_eV": -3.99, "lower_mark_eV": -8.1, "upper_mark_eV": -0.2}, "P 3p": {"electrons_per_atom": 1.1, "centre_eV": -6.71, "lower_mark_eV": -9.9, "upper_mark_eV": -3.4}, "O 2p": {"electrons_per_atom": 5.0, "centre_eV": -4.29, "lower_mark_eV": -8.1, "upper_mark_eV": -1.9}}, "shares_within_0.3_eV_of_the_valence_band_top_percent": {"O 2p": 48, "Mo 4d": 47, "P 3p": 2, "the rest": 3}, "shares_within_0.3_eV_of_the_conduction_band_bottom_percent": {"Mo 4d": 71, "O 2p": 23, "P 3p": 3, "the rest": 4}, "shares_of_the_highest_filled_state_percent": {"O 2p": 52, "Mo 4d": 44, "P 3p": 2, "the rest": 2}, "shares_of_the_lowest_empty_state_percent": {"Mo 4d": 73, "O 2p": 18, "P 3p": 5, "the rest": 4}}, "ground_state": {"method": "r²SCAN+U", "program": "our DFT code", "energy_above_hull_meV_per_atom": 20, "magnetic_order": "antiferromagnetic"}, "notes_on_the_results": {"notes": ["The remaining notes are on the crystal's structure and ground state.", "The crystal lies 20 meV per atom above another structure of this formula, one from the Materials Project in space group P2_1.", "The electrons with a U may settle in several states, and this is the lowest that a search found in this cell."]}, "run_times": {"this_property": ["Our DFT code, r²SCAN+U single point with density of states (20 atoms, 75 k-points, 726-point k-mesh for the density of states, spin-polarised): 56 s on 16 vCPUs (AMD EPYC)."]}}